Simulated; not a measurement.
{"formula": "Eu3Al2P4", "space_group": "C2/c", "property": "electric field gradients and quadrupole couplings", "method": {"name": "r²SCAN", "program": "dft", "known_error": "In our tests on 74 crystals, none a known magnet or with a U, 83 quadrupole couplings lay typically 10% from the measured ones, but small ones can be far off, and in four salts with nearly degenerate d orbitals Fe's Mössbauer splittings were mostly 1.6 to 3 times too large."}, "notes": ["The gradients are for atoms at rest. Vzz is the tensor's principal value of largest size. A coupling is the size of eQVzz/h, for the isotope's tabulated quadrupole moment Q (Stone, IAEA, INDC(NDS)-0833, 2021). A site's number counts its element's sites in the structure's order.", "Spin–orbit coupling is left out, which can move the gradients at and beside Eu. In our tests it moved some heavy elements' by next to nothing, and Bi's in Bi₂Se₃ by over half.", "We haven't compared a gradient at Eu with measurement, so the known error doesn't cover it.", "The gradients are those of the magnetic state, whose order, uneven filling of the orbitals or slight distortion can give a site a gradient or an asymmetry that the structure's symmetry forbids. Where it makes a site's atoms differ, the largest is given. An NQR line leaves out the hyperfine field of that order, which would split it.", "The remaining notes are on the crystal's structure and ground state.", "r²SCAN can make the volume of a compound of divalent Eu 5% too small.", "r²SCAN can choose the wrong magnetic order in a metal."], "caution": "Some of these results are doubtful; see the notes after them.", "structure": {"cell": {"a": 12.925, "b": 10.024, "c": 6.542, "beta": 90.12}, "sites": [["Eu", "4e", 0, 0.098, 0.25], ["Eu", "8f", 0.1204, 0.3708, 0.5351], ["Al", "8f", 0.2047, 0.1242, 0.9149], ["P", "8f", 0.1156, 0.3249, 0.025], ["P", "8f", 0.1584, 0.0827, 0.5698]], "relaxed_in": "r²SCAN", "starting_structure": "a calculated one from the Materials Project"}, "values": {"sites": {"Eu1": {"Vzz_1e21_V_per_m2": -5.4, "asymmetry": 0.9, "isotope": "151Eu", "quadrupole_coupling_size_MHz": 118, "highest_NQR_line_MHz": 31.7}, "Eu2": {"Vzz_1e21_V_per_m2": 8.79, "asymmetry": 0.31, "isotope": "151Eu", "quadrupole_coupling_size_MHz": 192, "highest_NQR_line_MHz": 56.6}, "Al": {"Vzz_1e21_V_per_m2": 0.43, "asymmetry": 0.4, "Vzz_axis": "at 61° to its shortest bond (to P)", "isotope": "27Al", "quadrupole_coupling_size_MHz": 1.51, "highest_NQR_line_MHz": 0.44}, "P1": {"Vzz_1e21_V_per_m2": -2.25, "asymmetry": 0.22}, "P2": {"Vzz_1e21_V_per_m2": 3.56, "asymmetry": 0.54}}}, "ground_state": {"method": "r²SCAN", "program": "dft", "energy_above_hull_meV_per_atom": 0, "magnetic_order": "ferromagnetic"}, "notes_on_the_results": {"notes": ["By Löwdin's projections, Al's p orbital along the axis of Vzz holds 0.62 electrons, and the two across it 0.61 each on average. These counts move charge from anions to cations, so they compare only between sites with like neighbours, and to about 0.03 electron. In our tests an imbalance of under 0.2 electron followed the gradient poorly.", "At Eu1, Eu2, P1 and P2, a coarser mesh of k-points may change the gradient by up to a quarter, or by 0.04 × 10²¹ V/m² where it is small.", "Where the asymmetry is near 1, Vzz's sign and axis say little.", "The remaining notes are on the crystal's structure and ground state.", "r²SCAN puts europium's filled 4f states too high, which often closes a gap, and then makes its magnetic order unreliable. In that functional the crystal's electrons nearly fill whole bands, so the real one may well be a semiconductor."]}, "run_times": {"this_property": ["r²SCAN single point with electric field gradients, 2 runs (18 atoms, spin-polarised): 69 s (200 k-points) and 3.2 min (480 k-points) on 16 vCPUs (AMD EPYC).", "r²SCAN single point (18 atoms, 216 k-points, spin-polarised): 93 s on 16 vCPUs (AMD EPYC).", "Together these used 95 vCPU-minutes."]}}